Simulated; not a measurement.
{"formula": "LaCuO3", "space_group": "P4/mbm", "property": "effective masses", "method": {"name": "r²SCAN without spin–orbit coupling or phonons, as the bare bands' conductivity masses, averaged over each edge's carriers at 300 K", "program": "The DFT code and BoltzTraP2 26.3.1", "known_error": "We have no test on magnets, whose masses depend strongly on the functional."}, "notes": ["A carrier's mass is the harmonic mean over directions.", "The distance to the next band is the least at one k-point, among the states within 0.1 eV of the edge.", "The moments are held in their order, which a real crystal may have lost at 300 K. Another order, even of nearly the same energy, can halve or double a heavy mass.", "The remaining notes are on the crystal's structure and ground state.", "r²SCAN can choose the wrong magnetic order, or give one to a crystal that really has none."], "caution": "Some of these results are doubtful; see the notes after them.", "values": {"electron_mass_mₑ": 0.86, "electron_masses_by_direction_mₑ": {"in the ab plane": 1.0, "along c": 0.68}, "electron_density_of_states_mass_mₑ": 2.2, "effective_density_of_conduction_states_at_300_K_per_cm3": 8.2e+19, "distance_to_the_next_conduction_band_of_its_spin_eV": 0.0, "hole_mass_mₑ": 0.57, "hole_masses_by_direction_mₑ": {"in the ab plane": 0.6, "along c": 0.51}, "hole_density_of_states_mass_mₑ": 3.3, "effective_density_of_valence_states_at_300_K_per_cm3": 1.5e+20, "distance_to_the_next_valence_band_of_its_spin_eV": 0.0}, "structure": {"cell": {"a": 5.417, "c": 3.891}, "sites": [["La", "2c", 0, 0.5, 0.5], ["Cu", "2a", 0, 0, 0], ["O", "2b", 0, 0, 0.5], ["O", "4g", 0.217, 0.717, 0]], "relaxed_in": "r²SCAN", "starting_structure": "a calculated one from the Alexandria database"}, "ground_state": {"method": "r²SCAN", "program": "dft", "energy_above_hull_meV_per_atom": 14, "magnetic_order": "antiferromagnetic"}, "notes_on_the_results": {"notes": ["Two bands of one spin meet at the conduction bottom, to within 5 meV.", "Two bands of one spin meet at the valence top, to within 5 meV.", "The gap of these bands, 0.29 eV, is well under HSE06's, 1.67, but HSE06 can overstate the gaps of such compounds, so either may be the nearer.", "The real crystal may be a metal, without these band edges.", "The magnetic cell is twice as large as the crystal's primitive cell. That folds the bands, so the next band can be the same one, brought from another wavevector.", "The remaining notes are on the crystal's structure and ground state.", "The crystal lies 14 meV per atom above another structure of this formula, a measured one (COD 1551940) in space group R-3c.", "Without a U, the gap in r²SCAN of a compound with moments on an open d shell can be several times too narrow."]}, "run_times": {"this_property": ["r²SCAN single point with band energies, 7 runs (20 atoms, 245 k-points, spin-polarised): from 8 s (bands at 1 k-point) to 45 s (bands at 320 k-points) on 16 vCPUs (AMD EPYC), summing to 2.9 min.", "BoltzTraP2, band interpolation and Boltzmann transport (20 atoms, 12 bands, 680 irreducible k-points): 15 s on 4 vCPUs (AMD EPYC).", "Together these used 47 vCPU-minutes."]}}